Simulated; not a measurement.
{"formula": "CsLiBaF4", "space_group": "Cmcm", "property": "spin–orbit splittings at the band edges", "method": {"name": "r²SCAN with spin–orbit coupling", "program": "dft", "known_error": "In our tests on 11 semiconductors with no atom heavier than tellurium, r²SCAN's split-off energies were typically 5% under the measured ones (in Carrier and Wei, arXiv:cond-mat/0403409), while its gaps are usually too narrow, and its spin splittings have had only one test against measurement (Sakano et al., arXiv:1205.3005)."}, "notes": ["The bands, and so the gap, were made self-consistent with spin–orbit coupling, with no atom moved.", "The crystal has an inversion, which with time reversal keeps every level twofold, so no band's spins are split.", "Coordinates of k are in the reciprocal axes of the conventional cell.", "The remaining notes are on the crystal's structure and ground state.", "The gap of a halide in r²SCAN is typically 25 to 35% too narrow, by our tests."], "values": {"r²SCAN_gap_without_the_coupling_eV": 6.92, "r²SCAN_gap_with_the_coupling_eV": 6.82, "valence_top_at": "zone-boundary point k = (0, 1, 0)", "conduction_bottom_at": "zone-boundary point k = (0, 1, 0)", "valence_spin_splitting_meV": 0, "valence_spin_splitting_coefficient_α_eV_Å": 0, "conduction_spin_splitting_meV": 0, "conduction_spin_splitting_coefficient_α_eV_Å": 0}, "structure": {"cell": {"a": 5.697, "b": 14.564, "c": 5.73}, "sites": [["Cs", "4c", 0, 0.0974, 0.25], ["Li", "4c", 0, 0.7654, 0.25], ["Ba", "4c", 0, 0.3736, 0.25], ["F", "4c", 0, 0.5562, 0.25], ["F", "4c", 0, 0.8945, 0.25], ["F", "8d", 0.25, 0.25, 0]], "relaxed_in": "r²SCAN", "starting_structure": "a calculated one from the Alexandria database"}, "ground_state": {"method": "r²SCAN", "program": "dft", "energy_above_hull_meV_per_atom": 59, "magnetic_order": "none"}, "notes_on_the_results": {"notes": ["Without the coupling, neither edge is a threefold level that lies clear of the other bands, so no split-off energy is given."]}, "run_times": {"this_property": ["r²SCAN+SOC single point with band energies (14 atoms, 36 k-points, with a search for the band edges over many further k-points): 19 s on 16 vCPUs (Intel Xeon)."]}}